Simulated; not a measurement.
{"property": "core-level binding energies and their shifts (XPS)", "surface": "Ir(111), with a quarter layer of O in fcc hollows (2×2)", "species": "AlMe2Cl (chlorodimethylaluminium), adsorbed whole. Its Al is bonded to 1 O of the surface; its Cl is bonded to 1 Ir of the surface.", "structure_from": "r²SCAN+rVV10 in our DFT code relaxed it, after a search with a learned potential. It's the lowest structure found in which the adsorbate stays whole, but the search also met a lower product of a reaction. In that functional it lies at -2.19 eV from the clean slab and the free adsorbate.", "series": ["Core levels after adsorption of the methylaluminium chlorides on Ir(111), with a quarter layer of O in fcc hollows (2×2), changing the number of Cl", "Core levels after adsorption of compounds of Al on Ir(111), with a quarter layer of O in fcc hollows (2×2), changing the ligands", "Core levels after adsorption of AlMe2Cl on metals with adsorbed O, changing the metal, with its usual cover of O"], "slab": "The slab was cut from the bulk crystal, with 4 atomic layers. The lowest 2 are held at the bulk's places. Here its cell has 64 Ir, 4 O, Al, 2 C, 6 H and Cl in all, on 1.02 nm², which makes 0.98 of the added species per nm².", "definition": "A binding energy is the energy that takes one electron out of that atom's core shell, with the other electrons relaxed and the nuclei held, as in the main line of an X-ray photoelectron spectrum (XPS). It counts from the Fermi level. For a shift from a gas, the clean face's work function is added. A shift is this line less the other, so that a positive one is a higher binding energy. Its initial-state part is the change in the depth of the shell's Kohn–Sham level without a hole, and its final-state part is the rest, which is negative where the hole is better screened. Satellites, multiplets and vibrations are left out.", "method": "Plane-wave PAW DFT in VASP 6.6.1, in r²SCAN, RPBE and PBEsol, all on that one structure, with a cutoff of 450 eV, real-space projectors, Gaussian smearing of 0.15 eV, a shifted 3×3 mesh, and the Coulomb kernel cut off across the vacuum. The PAW files are Ir, O, Al_GW, C, H and Cl_GW. Each energy is the difference of two self-consistent total energies, with and without the hole (ΔSCF). The hole is spherical and has no spin, and the rest of the core is frozen. The runs have no spin. The electron goes to the Fermi level. Our own classical correction, for a charge and its mirror image with the calculated dipole, takes out the repulsion of the hole's periodic images. Charges are Bader's, from critic2, and count the hole's own. They're only a rough guide to a shift, since a hole makes its atom's basin swell, and the border between two atoms of one element moves easily. So a species' gain of Bader electrons overstates what the hole draws from the slab, most of all where its atom is bonded to the surface. A bond here is a distance within about 0.4 Å of the sum of two covalent radii.", "scale": "The calculation gives only differences, so each functional is made to match one measured line of each element, which no shift depends on: Al 2p3/2 at 72.7 eV from the Fermi level in aluminium (as given by Preobrajenski et al., 2021); Cl 2p3/2 at 207.39 eV in HCl gas (as given by Beach, 1985); C 1s at 290.84 eV in CH4 gas (as given by Wang and Chong, 2025); Ir 4f7/2 at 60.8 eV from the Fermi level in iridium (as given by the X-Ray Data Booklet); O 1s at 539.9 eV in H2O gas (as given by Ozaki et al., 2016).", "known_errors": "Our lab check was on faces of metals, clean and with atoms or small molecules. r²SCAN missed 19 measured shifts of the substrate's own top atoms by 0.07 eV on average, or 20% of their mean size (RPBE by 0.06 eV and PBEsol by 0.06 eV), and by 0.1 at most, and had the right sign in 15 of the 15 of 0.2 eV or more. It missed 34 binding energies by 0.20 eV on average, or 0.05% (RPBE by 0.26 eV and PBEsol by 0.27 eV), and by 0.7 at most. In a change of those from one species or surface to another it missed by 0.29 eV, or 23% of the changes' mean size. That met our own marks. It had no case like this one, with such a species on this sort of substrate, so these values' errors may be larger. The scale of Al is set in a metallic crystal, and carries over to other materials less well. On such scales r²SCAN's binding energies of gases were off from measurements by -0.1 to +0.1 eV for Sn, -1.2 to -0.3 eV for Ti, -1.1 to -0.3 eV for Cr, +0.3 to +0.4 eV for Fe and +0.2 to +0.9 eV for Co (at most 0.3%), and no other element was tested. A distance between such a line and another element's has that error too, and shifts between like compounds should be surer. On the molecules by which we chose the PAW files, r²SCAN's shifts differed on average from those of all-electron PySCF, whose whole core relaxes, by 0.15 eV for Al (6%; 6 molecules; 0.09 eV in the final-state part alone), 0.09 eV for Cl (3%; 7 molecules; 0.03 eV in the final-state part alone), 0.05 eV for C (1%; 10 molecules; 0.03 eV in the final-state part alone) and 0.03 eV for O (2%; 8 molecules; 0.05 eV in the final-state part alone). No all-electron calculation has tested the frozen core of Ir. In tests on Al, Cu or Ru, a line moved by 0.02 eV on average and 0.07 at most with the holes twice as far apart, at the same coverage (6 holes, in PBEsol); by 0.01 eV on average and 0.02 at most with a finer k-mesh (6 holes, in PBEsol); by 0.04 eV on average and 0.14 at most with a cutoff of 600 eV and exact projectors (6 holes, in r²SCAN). At the top of a tall species the holes' distance moved one by 0.11 eV. No thicker slab of a metal was tested. No shift of a surface species from a free molecule was checked against measurements, and such a one also has the error of the face's vacuum level. The lines are for this coverage, and include the field of the species in the other cells. In three PBEsol tests outside metals, a quarter of the coverage moved a line by 0.14 to 0.37 eV, or 14 to 27% of the species' change to the vacuum level. A line also depends on its structure: bonds 0.02 Å shorter moved one molecule's Hf 4f by 0.22 eV.", "substrate": {"about": "Its own lines are of a hole in a supercell of 64 atoms of the bulk crystal, at the slab's calculated lattice. The scales' crystals have lattices of their own, so even a pure metal's line can differ a little from the one that sets its scale.", "binding_energy_eV": {"Ir 4f7/2": {"r²SCAN": 60.81, "RPBE": 60.81, "PBEsol": 60.81}}, "clean_face's_work_function_eV": {"r²SCAN": 5.71, "RPBE": 5.47, "PBEsol": 5.73}, "work_function_with_the_species_in_r²SCAN_eV": 5.65}, "lines": [{"line": "Al 2p3/2", "atom": "Al1", "which_is": "Al in AlMe2Cl, bonded to 2 C and Cl, and to O of the surface", "atoms_like_it_with_itself": 1, "bond_lengths_ang": {"C": [1.95, 1.95], "Cl": [2.35], "surface O": [1.85]}, "height_over_the_clean_face's_outermost_heavy_atom_ang": 1.8, "binding_energy_eV": {"r²SCAN": 72.58, "RPBE": 72.67, "PBEsol": 72.52}, "shifts": [{"from": "free AlMe2Cl's Al bonded to 2 C and Cl", "eV": {"r²SCAN": -2.17, "RPBE": -2.2, "PBEsol": -2.11}, "initial-state_part_in_r²SCAN_eV": -0.12, "final-state_part_in_r²SCAN_eV": -2.05}], "in_r²SCAN": {"bader_charge_without_and_with_the_hole_e": [2.32, 2.44], "species'_gain_of_bader_electrons_with_the_hole": 0.39, "correction_for_the_hole's_images_already_included_eV": -0.12}}, {"line": "Cl 2p3/2", "atom": "Cl2", "which_is": "Cl in AlMe2Cl, bonded to Al, and to Ir of the surface", "atoms_like_it_with_itself": 1, "bond_lengths_ang": {"Al": [2.35], "surface Ir": [2.42]}, "height_over_the_clean_face's_outermost_heavy_atom_ang": 1.2, "binding_energy_eV": {"r²SCAN": 198.17, "RPBE": 198.26, "PBEsol": 198.26}, "shifts": [{"from": "free AlMe2Cl's Cl bonded to Al", "eV": {"r²SCAN": -1.47, "RPBE": -1.56, "PBEsol": -1.38}, "initial-state_part_in_r²SCAN_eV": 1.44, "final-state_part_in_r²SCAN_eV": -2.91}], "in_r²SCAN": {"bader_charge_without_and_with_the_hole_e": [-0.6, -0.04], "species'_gain_of_bader_electrons_with_the_hole": 0.43, "correction_for_the_hole's_images_already_included_eV": -0.04}}, {"line": "C 1s", "atom": "C3", "which_is": "C in AlMe2Cl, bonded to 3 H and Al", "atoms_like_it_with_itself": 2, "bond_lengths_ang": {"H": [1.09, 1.09, 1.1], "Al": [1.95]}, "height_over_the_clean_face's_outermost_heavy_atom_ang": 2.6, "binding_energy_eV": {"r²SCAN": 282.44, "RPBE": 282.63, "PBEsol": 282.56}, "shifts": [{"from": "free AlMe2Cl's C bonded to 3 H and Al", "eV": {"r²SCAN": -1.75, "RPBE": -1.78, "PBEsol": -1.7}, "initial-state_part_in_r²SCAN_eV": -0.13, "final-state_part_in_r²SCAN_eV": -1.62}], "in_r²SCAN": {"bader_charge_without_and_with_the_hole_e": [-0.7, -1.36], "species'_gain_of_bader_electrons_with_the_hole": 0.26, "correction_for_the_hole's_images_already_included_eV": -0.26}}, {"line": "Ir 4f7/2", "atom": "Ir4", "which_is": "surface Ir bonded to 9 Ir, and to Cl of the species", "atoms_like_it_with_itself": 1, "bond_lengths_ang": {"Ir": "2.72 to 2.74", "species Cl": [2.42]}, "height_over_the_clean_face's_outermost_heavy_atom_ang": -1.2, "binding_energy_eV": {"r²SCAN": 60.46, "RPBE": 60.47, "PBEsol": 60.49}, "shifts": [{"from": "the substrate's own line", "eV": {"r²SCAN": -0.35, "RPBE": -0.34, "PBEsol": -0.32}, "initial-state_part_in_r²SCAN_eV": -0.4, "final-state_part_in_r²SCAN_eV": 0.05}], "in_r²SCAN": {"bader_charge_without_and_with_the_hole_e": [0.09, -0.08], "correction_for_the_hole's_images_already_included_eV": 0.0}}, {"line": "O 1s", "atom": "O5", "which_is": "surface O bonded to 3 Ir, and to Al of the species", "atoms_like_it_with_itself": 1, "bond_lengths_ang": {"Ir": [2.11, 2.11, 2.14], "species Al": [1.85]}, "height_over_the_clean_face's_outermost_heavy_atom_ang": 0.1, "binding_energy_eV": {"r²SCAN": 530.48, "RPBE": 530.58, "PBEsol": 530.8}, "in_r²SCAN": {"bader_charge_without_and_with_the_hole_e": [-1.13, -0.8], "correction_for_the_hole's_images_already_included_eV": 0.0}}], "agreement_of_the_functionals": {"shifts_whose_sign_they_agree_on": 4, "shifts_whose_sign_they_disagree_on": 0, "their_mean_span": "0.09 eV, or 6% of the shifts' mean size"}, "clean_face's_top_atoms'_binding_energies_in_r²SCAN_eV": ["O bonded to 3 Ir, 0.0 Å deep: 530.22", "Ir bonded to O and 9 Ir, 1.2 Å deep: 60.71", "Ir bonded to 9 Ir, 1.3 Å deep: 60.08", "Ir bonded to 12 Ir, 3.4 Å deep: 60.88"], "structure": {"about": "In Å, with z along the outward normal. The atoms with lines are numbered, and the rest of the species and the slab's nearest atoms follow.", "cell_ang": [[10.844, 0.0, 0.0], [-5.422, 9.391, 0.0], [0.0, 0.0, 22.0]], "atoms": ["Al1 0.00 0.00 0.00", "Cl2 1.97 -1.13 -0.61", "C3 -1.19 -1.34 0.75", "Ir4 2.07 -1.19 -3.02", "O5 -0.58 0.34 -1.72", "C 0.56 1.70 0.76", "H 0.95 1.60 1.78", "H -0.28 2.40 0.81", "H 1.34 2.18 0.16", "H -0.91 -1.62 1.77", "H -1.20 -2.26 0.15", "H -2.22 -0.97 0.79", "Ir -0.65 -1.27 -3.07", "Ir 0.78 1.20 -3.07", "Ir -2.03 1.17 -3.05", "Ir 2.09 -2.76 -5.24", "Ir 0.74 -0.42 -5.27", "Ir 3.44 -0.43 -5.24", "Ir 0.67 -3.54 -3.03", "Ir 3.40 1.19 -3.03", "Ir 3.50 -3.53 -3.02", "Ir 4.81 -1.27 -3.02", "O 2.08 -4.33 -1.82", "O 4.80 0.37 -1.82", "Ir -0.62 3.49 -3.09", "Ir -3.33 -1.20 -3.09", "Ir 2.09 3.44 -3.02", "Ir -1.93 -3.53 -3.02", "O -3.33 -4.33 -1.81"]}, "run_times": ["the ground state of a slab in VASP, in PBEsol and then RPBE and then r²SCAN (78 atoms): 3,262 s on 16 vCPUs (AMD EPYC).", "a core hole of a slab in VASP, in PBEsol and then RPBE and then r²SCAN, 5 runs (78 atoms): 2,420 to 3,520 s each on 16 vCPUs (AMD EPYC, Intel Xeon)."]}